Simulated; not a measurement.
{"formula": "Sr2Ir", "space_group": "C2/m", "property": "Bader charges", "method": {"name": "r²SCAN, with Bader's analysis of the density", "program": "our DFT code", "known_error": "In our tests on over 100 crystals, our DFT code's and VASP's mean charges of an element differed by 0.01 e in the median, and by about 0.3 e at most, in perchlorates, where our DFT code's match a calculation with all the electrons."}, "notes": ["Sites are numbered by element in the order of the structure's list, and are given only where an element's atoms differ by 0.05 e or more.", "A Bader charge is not an oxidation state: in a salt it's usually smaller, and in an alloy it also counts how the atoms share the space.", "Our own script averages the atoms' charges, and gives any maximum of the density on a bond between two like atoms of a non-metal or metalloid to those atoms.", "Electrons between the atoms, as in an electride, count as an atom's unless the density has a maximum there.", "The values leave out spin–orbit coupling."], "structure": {"cell": {"a": 11.898, "b": 4.542, "c": 8.512, "beta": 123.93}, "sites": [["Sr", "4i", 0.0846, 0, 0.3741], ["Sr", "4i", 0.3071, 0, 0.9028], ["Ir", "4i", 0.3821, 0, 0.3473]], "relaxed_in": "r²SCAN", "starting_structure": "a calculated one from the Alexandria database"}, "values": {"mean_charges_e": {"Sr": 1.11, "Ir": -2.22}, "charges_of_unlike_sites_e": {"Sr1": 1.21, "Sr2": 1.01}, "mean_basin_volumes_Å3": {"Sr": 25.1, "Ir": 45.3}}, "ground_state": {"method": "r²SCAN", "program": "our DFT code", "energy_above_hull_meV_per_atom": 106, "magnetic_order": "none"}, "run_times": {"this_property": ["Our DFT code, r²SCAN single point with Bader charges (6 atoms, 450 k-points): 49 s on 4 vCPUs (Intel Xeon)."]}}